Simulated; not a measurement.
{"property": "hyperfine couplings of a paramagnetic defect, as ESR and ENDOR would see them", "host": "SiGe, ordered as zinc blende (the real alloy is random)", "formula": "SiGe", "defect": "P on a site of Si next to an interstitial H", "symbol": "P_Si–H_i", "charge": 1, "spin_S": "1/2", "method": "Every coupling is calculated by DFT, and not measured, in the plane-wave PAW program VASP 6.6.1 (a patched build), with the tensors as in Szász, Hornos, Marsman and Gali (Phys. Rev. B 88, 075202). Each is under its method's name: the screened hybrid HSE06; DD-PBE0, an unscreened hybrid with a share of 1/ε∞ = 0.081 of exact exchange (with ε∞ from HSE06 in our DFT code); the meta-GGA r²SCAN; or the GGA PBEsol. With less exact exchange a trapped carrier tends to spread further. The cell has 216 sites, on r²SCAN's lattice from our DFT code, with the Γ point alone, a cutoff of 400 eV and the PAW files Ge_GW, H, P_GW and Si_GW. The starting structure and the spin came from an earlier search over sites, shapes and spins, in r²SCAN and HSE06 in our DFT code. HSE06 relaxed it at that spin, aiming at forces under 0.05 eV/Å. Each method was then made self-consistent at that one structure and spin, from HSE06's orbitals. To show the one k-point's error, which is probably smaller in the hybrids, PBEsol was also run on a 2×2×2 Monkhorst–Pack mesh. It leaves out the frozen core's polarisation at Ge, P and Si. No quadrupole coupling is given for Ge, as the field gradient there depends too much on the PAW file or on spin–orbit coupling. The calculation is scalar-relativistic, with no spin–orbit coupling, and so has no g shift and no orbital term. It has no vibrations either. Nuclear spins, moments and abundances are from EasySpin's table, after Stone (IAEA INDC(NDS)-0658 and 0650).", "lab_check": "For nuclei other than transition-metal guests' own, the method passed its check against 73 measured couplings of 45 centres: HSE06's median error in a coupling's size was 7%, with 65 within 30%. DD-PBE0's was 7%, r²SCAN's 10% and PBEsol's 19%. HSE06's median error in 16 measured quadrupole couplings' sizes was 8%, and 58 of 71 centres had the point group of their source's model. Signs weren't checked, and many of the measured values were read from abstracts or from others' tables. Another 8 measured centres have no finished calculation.", "known_error": "In tests in HSE06 on a few centres, the largest coupling of the atom with the most spin changed by up to 7% in a cell twice as large (5 centres, in SiC, AlN, Si₃N₄ and HfO₂), by up to 3% with a higher cutoff and finer grids (9 centres), and by under 1% when relaxed further (10). In the first two of those tests, weaker couplings changed by up to 11% and 6%. All of those were at the Γ point. For five more centres in smaller cells of InGaZnO₄, In₂O₃ and ZnO, three of them at a mean-value point, the higher cutoff and finer grids changed none by over 4%. In narrower gaps the spin reaches further, and the errors are larger: for Se⁺ in Si, in PBEsol, 512 sites on a mesh changed the nearest Si's coupling by about 20%, and a weaker one by over a factor of two. Each PAW file was tested on a few small radicals or free ions, against all-electron X2C in PySCF in the same functional, with the coupling's operator by our own code. Each isotope below has VASP's error in a for the worst test with s-like spin, and for the worst with pure p or d spin, whose a comes from polarisation alone, where there was such a test. Those errors are percentages of the all-electron HSE06 value, and a positive one lies on the side away from zero. With p or d spin, much of r²SCAN's and PBEsol's difference from HSE06 in a is this error in the core's treatment, so b and the atoms' spins compare the functionals more fairly. The field gradients weren't tested in that way. Quadrupole couplings of B, Zn, Ga, Ge and In may be somewhat off. Searching 61 defects again, with three times the random moves, found a lower state at 7 of their 183 stable charges (4%).", "definitions": "Couplings are for H = S·A·I, with the state's whole spin S, and include the sign of the isotope's magnetic moment. The isotropic part a is the contact term. The axial part b is half of the dipolar principal value of largest size, so an axial tensor has a + 2b along its axis and a − b across it. At g = 2, 28.0 MHz splits a line by 1 mT. Vzz is the electric field gradient's principal value of largest size, and η is |Vxx − Vyy|/|Vzz|. In the methods other than HSE06, b and Vzz are from the principal values whose axes lie nearest to HSE06's. An atom's spin is the net spin, in electrons, of all the space that is nearer to it than to any other atom, so a vacancy's is shared among its neighbours. The parts by angular momentum are those within its PAW sphere, which misses much of a diffuse orbital and can take in some of a neighbour's. Places are in Å from the defect's middle. They and the axes are in the Cartesian frame of the primitive cell below. A small v is a vacancy.", "notes": ["In the search this charge was never the lowest, at any Fermi level in the gap, so it would be seen only out of equilibrium, as after light or irradiation."], "structure_in_HSE06": {"in_words": "One H lies between the sites, with 1 P at 1.50 Å and 1 Ge at 1.85 Å. One P lies 0.48 Å from a 4-fold site of Si, with 1 H at 1.50 Å and 3 Ge at 2.37 to 2.38 Å. Those two atoms are 1.50 Å apart.", "atoms_as_element_x_y_z_spin": ["H -0.43 0.43 0.43 0.14", "P 0.43 -0.43 -0.43 0.20", "Ge -1.50 1.50 1.50 0.31", "Ge -1.22 -1.63 -1.64 0.00", "Ge 1.63 1.22 -1.64 0.00", "Ge 1.64 -1.64 1.23 0.00", "Si -2.69 2.69 -0.15 0.02", "Si -2.69 -0.15 2.69 0.02", "Si 0.15 2.69 2.69 0.02"]}, "spin_on_all_atoms_by_element": {"HSE06": {"Ge": 0.47, "H": 0.14, "P": 0.2, "Si": 0.19}, "DD-PBE0": {"Ge": 0.46, "H": 0.13, "P": 0.18, "Si": 0.23}, "r²SCAN": {"Ge": 0.46, "H": 0.13, "P": 0.2, "Si": 0.21}, "PBEsol": {"Ge": 0.46, "H": 0.11, "P": 0.15, "Si": 0.28}, "PBEsol on the mesh": {"Ge": 0.46, "H": 0.12, "P": 0.17, "Si": 0.25}}, "isotopes": {"³¹P": {"I": "1/2", "γ/2π_MHz/T": 17.251, "natural_abundance_percent": 100.0, "tests_on_radicals": {"with s-like spin": {"all_electron_a_in_HSE06_MHz": 1159, "VASP's_error_percent": {"HSE06": 2, "r²SCAN": -4, "PBEsol": 3}}, "with pure p spin": {"all_electron_a_in_HSE06_MHz": 131, "VASP's_error_percent": {"HSE06": 14, "r²SCAN": -21, "PBEsol": 31}}, "VASP's_error_in_b_in_HSE06_percent": -1}}, "¹H": {"I": "1/2", "γ/2π_MHz/T": 42.577, "natural_abundance_percent": 99.9885, "tests_on_radicals": {"with s-like spin": {"all_electron_a_in_HSE06_MHz": 1440, "VASP's_error_percent": {"HSE06": 0, "r²SCAN": 1, "PBEsol": 0}}}}, "⁷³Ge": {"I": "9/2", "γ/2π_MHz/T": -1.49, "Q_barn": -0.19, "natural_abundance_percent": 7.73, "tests_on_radicals": {"with s-like spin": {"all_electron_a_in_HSE06_MHz": -209, "VASP's_error_percent": {"HSE06": 1, "r²SCAN": -2, "PBEsol": 1}}, "with pure p spin": {"all_electron_a_in_HSE06_MHz": -60.2, "VASP's_error_percent": {"HSE06": -3, "r²SCAN": -14, "PBEsol": 0}}, "VASP's_error_in_b_in_HSE06_percent": 1}}, "²⁹Si": {"I": "1/2", "γ/2π_MHz/T": -8.465, "natural_abundance_percent": 4.6832, "tests_on_radicals": {"with s-like spin": {"all_electron_a_in_HSE06_MHz": -416, "VASP's_error_percent": {"HSE06": 1, "r²SCAN": -5, "PBEsol": 2}}, "with pure p spin": {"all_electron_a_in_HSE06_MHz": -145, "VASP's_error_percent": {"HSE06": 3, "r²SCAN": -15, "PBEsol": 8}}, "VASP's_error_in_b_in_HSE06_percent": -1}}}, "about_the_shells": "No symmetry was imposed on the runs. The approximate point group has those of the crystal's operations that keep the nearby atoms within 0.07 Å (0.2 Å in a flexible network, if its bonds match), and the main spins and their couplings within 15%, in HSE06 or on a mesh if one was run. Spins and tensors are averaged over it, since the supercell and its k-point often have less symmetry than the defect. Where they split like nuclei by more than that, the group found is too low. A shell is the nuclei of one element that lie about as far from the defect's middle and whose principal values match within about 5% of the largest, by symmetry or by chance. Its values are their mean, and its place, neighbours and axis are those of one of them. Only the defect's own atoms, those with the most spin and the most strongly coupled are given, and none that lies nearly as close to the defect's image in the next cell. The values are for one frozen structure, whose spin can be gathered on fewer atoms than ESR finds. A real centre that hops or tunnels between like distortions shows their average, and one on another of the host's sites may differ.", "approximate_point_group": "C3v", "shells": [{"nucleus": "³¹P", "count": 1, "role": "the defect's own", "place_Å": "0.43 -0.43 -0.43", "from_the_nearest_atom_with_the_most_spin_Å": 3.35, "neighbours": "1 H at 1.50 Å and 3 Ge at 2.37 to 2.38 Å", "spin_on_each_atom": {"HSE06": 0.201, "DD-PBE0": 0.185, "r²SCAN": 0.203, "PBEsol": 0.148, "PBEsol on the mesh": 0.173}, "spin_in_its_sphere_in_HSE06": {"s": 0.021, "p": 0.128, "d": -0.001}, "isotropic_a_MHz": {"HSE06": 417, "DD-PBE0": 373, "r²SCAN": 419, "PBEsol": 342, "PBEsol on the mesh": 316}, "axial_b_MHz": {"HSE06": 81.0, "DD-PBE0": 73.1, "r²SCAN": 79.1, "PBEsol": 55.2, "PBEsol on the mesh": 70.3}, "principal_values_in_HSE06_MHz": [579, 336, 336], "axis_of_b_in_HSE06": "0.58 -0.58 -0.58"}, {"nucleus": "¹H", "count": 1, "role": "the defect's own", "caution": "Some of these results are doubtful; see the notes after them.", "place_Å": "-0.43 0.43 0.43", "from_the_nearest_atom_with_the_most_spin_Å": 1.85, "neighbours": "1 P at 1.50 Å and 1 Ge at 1.85 Å", "spin_on_each_atom": {"HSE06": 0.139, "DD-PBE0": 0.13, "r²SCAN": 0.133, "PBEsol": 0.109, "PBEsol on the mesh": 0.122}, "spin_in_its_sphere_in_HSE06": {"s": -0.012, "p": 0.011}, "isotropic_a_MHz": {"HSE06": -52.6, "DD-PBE0": -30.5, "r²SCAN": -49.9, "PBEsol": -6.66, "PBEsol on the mesh": -15.9}, "axial_b_MHz": {"HSE06": 19.5, "DD-PBE0": 17.0, "r²SCAN": 19.0, "PBEsol": 13.0, "PBEsol on the mesh": 15.4}, "principal_values_in_HSE06_MHz": [-72.1, -72.1, -13.7], "axis_of_b_in_HSE06": "0.58 -0.58 -0.58", "notes_on_the_results": {"caution": ["Between the one k-point and the mesh, PBEsol differs by over a third in this shell's largest hyperfine coupling, so every method is rough there."]}}, {"nucleus": "⁷³Ge", "count": 1, "role": "the one with the most spin in HSE06", "place_Å": "-1.50 1.50 1.50", "neighbours": "1 H at 1.85 Å and 3 Si at 2.36 Å", "spin_on_each_atom": {"HSE06": 0.311, "DD-PBE0": 0.277, "r²SCAN": 0.298, "PBEsol": 0.219, "PBEsol on the mesh": 0.256}, "spin_in_its_sphere_in_HSE06": {"s": 0.017, "p": 0.221}, "isotropic_a_MHz": {"HSE06": -38.3, "DD-PBE0": -27.0, "r²SCAN": -33.1, "PBEsol": -19.4, "PBEsol on the mesh": -25.8}, "axial_b_MHz": {"HSE06": -22.8, "DD-PBE0": -20.6, "r²SCAN": -22.4, "PBEsol": -16.3, "PBEsol on the mesh": -19.0}, "principal_values_in_HSE06_MHz": [-83.8, -15.5, -15.5], "axis_of_b_in_HSE06": "0.58 -0.58 -0.58"}, {"nucleus": "²⁹Si", "count": 3, "place_Å": "-5.42 -0.16 5.43", "from_the_nearest_atom_with_the_most_spin_Å": 5.79, "neighbours": "4 Ge at 2.39 to 2.40 Å", "spin_on_each_atom": {"HSE06": 0.021, "DD-PBE0": 0.021, "r²SCAN": 0.022, "PBEsol": 0.02, "PBEsol on the mesh": 0.021}, "spin_in_its_sphere_in_HSE06": {"s": 0.003, "p": 0.007}, "isotropic_a_MHz": {"HSE06": -22.9, "DD-PBE0": -23.2, "r²SCAN": -24.8, "PBEsol": -21.4, "PBEsol on the mesh": -22.0}, "axial_b_MHz": {"HSE06": -2.22, "DD-PBE0": -2.25, "r²SCAN": -2.39, "PBEsol": -2.08, "PBEsol on the mesh": -2.26}, "principal_values_in_HSE06_MHz": [-27.4, -21.0, -20.5], "axis_of_b_in_HSE06": "0.55 0.63 -0.55"}, {"nucleus": "⁷³Ge", "count": 3, "place_Å": "-1.25 4.06 4.06", "from_the_nearest_atom_with_the_most_spin_Å": 3.62, "neighbours": "4 Si at 2.39 to 2.40 Å", "spin_on_each_atom": {"HSE06": 0.022, "DD-PBE0": 0.023, "r²SCAN": 0.021, "PBEsol": 0.023, "PBEsol on the mesh": 0.023}, "spin_in_its_sphere_in_HSE06": {"s": 0.003, "p": 0.007, "d": 0.002}, "isotropic_a_MHz": {"HSE06": -11.7, "DD-PBE0": -10.9, "r²SCAN": -11.5, "PBEsol": -8.65, "PBEsol on the mesh": -7.75}, "axial_b_MHz": {"HSE06": -0.99, "DD-PBE0": -0.99, "r²SCAN": -1.06, "PBEsol": -1.03, "PBEsol on the mesh": -0.95}, "principal_values_in_HSE06_MHz": [-13.7, -11.0, -10.5], "axis_of_b_in_HSE06": "0.67 -0.53 -0.53"}, {"nucleus": "²⁹Si", "count": 3, "place_Å": "0.15 2.69 2.69", "from_the_nearest_atom_with_the_most_spin_Å": 2.36, "neighbours": "4 Ge at 2.36 to 2.40 Å", "spin_on_each_atom": {"HSE06": 0.017, "DD-PBE0": 0.019, "r²SCAN": 0.015, "PBEsol": 0.021, "PBEsol on the mesh": 0.023}, "spin_in_its_sphere_in_HSE06": {"s": -0.001, "p": -0.002, "d": 0.004}, "isotropic_a_MHz": {"HSE06": 10.5, "DD-PBE0": 8.53, "r²SCAN": 8.15, "PBEsol": 5.51, "PBEsol on the mesh": 6.06}, "axial_b_MHz": {"HSE06": -0.92, "DD-PBE0": -1.21, "r²SCAN": -1.11, "PBEsol": -1.47, "PBEsol on the mesh": -1.39}, "principal_values_in_HSE06_MHz": [12.0, 10.7, 8.63], "axis_of_b_in_HSE06": "0.20 0.69 0.69"}, {"nucleus": "²⁹Si", "count": 3, "caution": "Some of these results are doubtful; see the notes after them.", "place_Å": "0.20 -2.99 -2.99", "from_the_nearest_atom_with_the_most_spin_Å": 6.57, "neighbours": "4 Ge at 2.38 to 2.40 Å", "spin_on_each_atom": {"HSE06": 0.008, "DD-PBE0": 0.009, "r²SCAN": 0.008, "PBEsol": 0.009, "PBEsol on the mesh": 0.009}, "spin_in_its_sphere_in_HSE06": {"s": 0.001, "d": 0.001}, "isotropic_a_MHz": {"HSE06": -10.5, "DD-PBE0": -11.2, "r²SCAN": -11.8, "PBEsol": -11.1, "PBEsol on the mesh": -4.38}, "axial_b_MHz": {"HSE06": 0.31, "DD-PBE0": 0.24, "r²SCAN": 0.36, "PBEsol": 0.09, "PBEsol on the mesh": 0.03}, "principal_values_in_HSE06_MHz": [-11.1, -10.6, -9.9], "notes_on_the_results": {"caution": ["Between the one k-point and the mesh, PBEsol differs by over a third in this shell's largest hyperfine coupling, so every method is rough there."]}}, {"nucleus": "⁷³Ge", "count": 3, "place_Å": "4.35 1.23 -4.34", "from_the_nearest_atom_with_the_most_spin_Å": 8.27, "neighbours": "4 Si at 2.39 to 2.40 Å", "spin_on_each_atom": {"HSE06": 0.007, "DD-PBE0": 0.007, "r²SCAN": 0.007, "PBEsol": 0.007, "PBEsol on the mesh": 0.007}, "spin_in_its_sphere_in_HSE06": {"s": 0.002, "p": 0.002}, "isotropic_a_MHz": {"PBEsol": -7.48, "PBEsol on the mesh": -4.77}, "axial_b_MHz": {"HSE06": -0.26, "DD-PBE0": -0.26, "r²SCAN": -0.28, "PBEsol": -0.25, "PBEsol on the mesh": -0.3}, "principal_values_in_HSE06_MHz": [-6.25, -5.51, -5.44], "axis_of_b_in_HSE06": "0.46 0.76 -0.46"}], "agreement_between_methods": {"about": "Each is against HSE06. The overlap is 1 − Σ|s − s′|/Σ(|s| + |s′|) over all atoms, and is 1 where their spins are the same. The counts and the mean are over the shells above that have a principal value of 5 MHz or more in HSE06, and the mean is of the changes' sizes, in the principal value whose axis lies nearest to that of HSE06's largest.", "DD-PBE0": {"overlap_of_the_atoms'_spins": 0.94, "shells_with_the_same_sign_of_a": "8 of 8", "same_strongest_shell": true, "mean_change_in_the_largest_principal_value_percent": 13}, "r²SCAN": {"overlap_of_the_atoms'_spins": 0.96, "shells_with_the_same_sign_of_a": "8 of 8", "same_strongest_shell": true, "mean_change_in_the_largest_principal_value_percent": 7}, "PBEsol": {"overlap_of_the_atoms'_spins": 0.83, "shells_with_the_same_sign_of_a": "8 of 8", "same_strongest_shell": true, "mean_change_in_the_largest_principal_value_percent": 29}}, "host_crystal": {"space_group": "F-43m", "primitive_cell_Å": ["2.7734 -2.7734 0.0000", "-2.7734 0.0000 -2.7734", "2.7734 2.7734 0.0000"], "supercell_matrix": [[3, 6, 3], [3, 0, 3], [3, 0, -3]], "nearest_image_Å": 16.6}, "run_times": ["a rough start in PBEsol or PBEsol+U, an HSE06 relaxation, and the couplings in HSE06 and then in the three other methods, and in PBEsol on a mesh, in VASP (217 atoms): 6,648 s on 32 vCPUs (AMD EPYC)."]}